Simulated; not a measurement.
{"formula": "V2Cr4Ga3C3", "space_group": "C2/c", "property": "magnetic ground state among collinear orders", "method": {"name": "r²SCAN", "program": "dft", "known_error": "On metals of V to Ni other than oxides and halides in our tests, it told rightly whether a magnet has a net moment or is an antiferromagnet in 82 of 96, made strong magnets' net moments 14% too large on average, and gave moments to 13 of 22 that have no magnetic order. Its competing phases and elements may have used any of our builds. Put on one zero, their energies agreed within 0.13 meV per atom in nine of ten, but about one magnetic run in fifty ended in another state."}, "notes": ["The moments are spins alone, and a site's is that within a sphere whose radius is about 0.4 of its atom's shortest bond.", "A label such as Cr1 counts that element's sites, in the structure's order.", "r²SCAN puts the magnetic metals Cr, Fe and Co too low in energy beside many of their compounds, so one that has been made can seem unstable, most of all where that element is among its competing phases.", "Plain r²SCAN's moments in the antiferromagnetic metals that we tested were about right where the measured ones are large, but 1 to 2 μB too high where those are about 2 μB or less. Plain r²SCAN also gives moments, small or large, to many metals that have no magnetic order."], "caution": "Some of these results are doubtful; see the notes after them.", "structure": {"cell": {"a": 8.696, "b": 5.035, "c": 12.928, "beta": 103.06}, "sites": [["V", "8f", 0.055, 0.0859, 0.9117], ["Cr", "8f", 0.1108, 0.4152, 0.0851], ["Cr", "8f", 0.2202, 0.4131, 0.415], ["Ga", "4e", 0, 0.5696, 0.25], ["Ga", "8f", 0.1748, 0.0917, 0.2498], ["C", "4c", 0.25, 0.25, 0], ["C", "8f", 0.0825, 0.2473, 0.5]], "relaxed_in": "r²SCAN", "starting_structure": "a calculated one from the Open Quantum Materials Database"}, "values": {"magnetic_order": "antiferromagnetic", "kind_of_order_is_decided_in_this_method": true, "net_moment_μB_per_formula_unit": 0.0, "site_moments_μB": {"V": [0.1, -0.1], "Cr1": [1.46, -1.46], "Cr2": [1.47, -1.47], "Ga1": [0.05, -0.05], "C2": [0.08, -0.08]}, "list_of_orders": [{"order": "the ground state's order (spins opposed in none of the Cr2–Cr2 pairs at 2.77 Å, all of the Cr1–Cr2 pairs at 2.77 Å and all of the Cr1–Cr1 pairs at 2.78 Å)", "energy_meV_per_magnetic_atom": -5.6}, {"order": "spins opposed in half of the Cr2–Cr2 pairs at 2.77 Å, half of the Cr1–Cr2 pairs at 2.77 Å and half of the Cr1–Cr1 pairs at 2.78 Å", "energy_meV_per_magnetic_atom": -5.3}, {"order": "spins opposed in all of the Cr2–Cr2 pairs at 2.77 Å, all of the Cr1–Cr2 pairs at 2.77 Å and all of the Cr1–Cr1 pairs at 2.78 Å", "energy_meV_per_magnetic_atom": -3.3}, {"order": "parallel spins on Cr1 and Cr2 with V opposed", "energy_meV_per_magnetic_atom": 0}]}, "ground_state": {"method": "r²SCAN", "program": "dft", "energy_above_hull_meV_per_atom": 23}, "notes_on_the_results": {"notes": ["By their coarse meshes of k-points, the list's energies can be several meV off.", "Spins are parallel out to 2.70 Å, and opposed in all of the Cr1–Cr1 pairs at 2.72 Å and in all of the Cr1–Cr2 pairs at 2.73 Å.", "This is the lowest state found from 59 collinear starts. The list's distances and energies, per Cr, are from rougher runs with fewer k-points, on the structure relaxed from parallel spins. With the two compared states relaxed and with the full k-points, this state lies 18.5 meV per Cr below the state whose large Cr spins are parallel. The list leaves out further states, from +5.0 up.", "By our own fit to the orders' energies, the couplings compete. So a non-collinear order, which this search leaves out, may be lower.", "This order ends lower than in the list, after a relaxation that strains the crystal by up to 1.3% and shifts atoms by up to 0.04 Å."]}}